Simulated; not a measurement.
{"material": "amorphous SiO₂/largely crystalline HfO₂ with an oxide layer of 75% V and 25% Sn", "family": "dipole layers between amorphous silica and largely crystalline hafnia", "design": {"dopant": "Sn", "codopant": "V", "share": 75}, "added_cations_1e14_per_cm2": {"Sn": 1.81, "V": 5.44}, "method": "Learned potentials made this structure. NEP89 quenched the two films, and PET-MAD relaxed them, and then, with every mass set to 25 u, melted the middle of the stack at 5000 K, held it at 3200 K for 4.5 ps, cooled it to 1400 K in 9 ps and then to 100 K, and relaxed it. r²SCAN at 500 eV (PAW, Γ point, dipole correction) then relaxed it for up to 12 steps, towards 0.12 eV/Å. Atoms tagged 0 stayed where the potentials put them, and those tagged 2 moved as one body. The undoped stacks' and crystalline oxides' values were calculated beforehand in the DFT code, with the same PAW files. A threshold shift is the vacuum step of a blank, which is the same stack with a layer of HfO₂, less this stack's.", "check_against_measurements": "This method missed its check: for six elements, differences between mean shifts were 0.32 V off, where 0.25 was allowed and predicting no change gives 0.44. That supports a large change's direction, and not its size. The other quantities are unchecked. No measured shift was compared for Sn. No measured shift was compared for V.", "limits": "There is no silicon channel, gate metal or fixed charge, and the layer was put at the interface by hand. The potentials have no explicit long-range electrostatics. PET-MAD's energies favour large dipoles more than r²SCAN's do, so it probably exaggerates differences between layers. The slab's free faces can set its gap. The melt's height is fixed by an assumed volume for each oxide, which the added thickness mostly repeats.", "note": "This is one small glass. Its step scatters from glass to glass by 0.6 to 1.2 V, depending on the layer, so only the mean of many is a prediction. A state's shares are as the DFT code divides it among the atoms, and another division would give other shares.", "zero_of_the_shifts": "The blank only adds HfO₂ to HfO₂, which should shift nothing, yet its vacuum step lies 0.26 ± 0.05 V from that of the stack with no layer, for an unknown cause. So the zero of these shifts is unsure by about that much, and those from the blank were mostly more negative than the measured ones. This layer's mean shift is negative from the blank and positive from the stack with no layer, so the calculation doesn't show which way it moves a threshold.", "threshold_shift_of_all_cells_V": {"mean": -0.144, "standard_error": 0.078, "cells": 119, "mean_from_the_stack_with_no_layer": 0.134}, "r2SCAN": {"vacuum_step_hafnia_less_silica_eV": -1.875, "slab_gap_eV": 2.082, "highest_filled_state_shares": {"O": 0.94, "Si": 0.0, "Hf": 0.05, "Sn": 0.0, "V": 0.01}, "lowest_empty_state_shares": {"O": 0.3, "Si": 0.0, "Hf": 0.03, "Sn": 0.03, "V": 0.63}, "threshold_shift_V": 0.585, "largest_force_left_eV_per_angstrom": 1.103, "dopants": {"Sn": {"effective_coordination_number": 4.74, "oxygen_bond_angstrom": 2.011, "share_of_its_oxygens_on_Si": 0.0, "share_of_its_oxygens_on_Hf": 0.6}, "V": {"effective_coordination_number": 3.82, "oxygen_bond_angstrom": 1.706, "share_of_its_oxygens_on_Si": 0.25, "share_of_its_oxygens_on_Hf": 0.54}}, "Si_O_Si_bridges": 45, "oxygens_on_one_Si": 7, "O_O_bonds": 0}, "structure_from_the_learned_potentials": {"cell_angstrom": [10.5, 10.5, 30.0], "elements": "O O O Si O Si Si Si Si O O O Si O O Si O O Si O Si O O Si O Si O Si O Si O O O O O Si O O Si O Si O O O O O O Si O O O O O O O Si O Si Si Si Si O Si O O O O O Si O O O O Hf O Hf Hf O O O O O O O O O Hf Hf O O O Hf O Hf O O O O Hf O Hf O O O Hf O Hf Hf O O O O Hf Hf Hf O Hf Hf O Hf O O O Hf Hf Hf O O O Hf O Hf O O O O O O O O Hf O O O Sn O O O O O V O O V O V O O O O O O O V O O Sn O V O V", "tags": "101001111001011111000011000010001111110101010010000100011110101101010100221221221222211121211122222122112111212212211112111122121221112121111222111111111111111111111111111", "positions_angstrom": [[2.838, 5.51, 10.244], [8.64, 5.703, 7.62], [2.196, 9.78, 9.245], [5.654, 4.928, 6.81], [6.681, 10.021, 8.92], [5.354, 0.339, 8.667], [8.591, 3.73, 11.237], [2.956, 5.888, 11.815], [1.62, 4.806, 9.374], [6.353, 4.644, 8.257], [8.553, 8.902, 7.502], [7.179, 3.178, 11.837], [1.719, 0.686, 8.601], [8.066, 0.681, 12.163], [7.909, 6.566, 12.302], [9.302, 10.412, 11.427], [4.761, 0.802, 10.114], [0.202, 0.646, 11.668], [2.967, 1.622, 6.032], [2.766, 3.223, 5.721], [8.082, 9.222, 8.999], [2.188, 3.916, 8.09], [7.916, 7.864, 9.884], [0.493, 2.25, 10.977], [8.873, 7.211, 5.473], [7.969, 4.474, 8.467], [9.904, 9.843, 5.461], [2.728, 4.519, 6.674], [9.392, 4.5, 12.392], [0.227, 0.651, 6.002], [0.451, 7.987, 6.842], [4.494, 1.259, 5.538], [7.505, 2.179, 14.27], [9.087, 10.205, 9.809], [8.279, 4.69, 9.995], [3.408, 8.81, 8.778], [1.455, 1.684, 9.791], [6.307, 8.499, 11.793], [8.563, 2.838, 6.079], [3.238, 1.68, 12.073], [8.208, 5.837, 6.049], [5.615, 1.234, 12.658], [2.876, 1.287, 7.626], [2.785, 2.671, 14.723], [8.455, 3.114, 7.693], [5.592, 3.574, 5.945], [1.023, 8.701, 14.264], [9.53, 8.482, 6.288], [0.432, 0.506, 7.617], [6.58, 5.996, 6.002], [1.726, 0.815, 5.34], [4.315, 8.224, 9.97], [4.114, 5.325, 6.936], [0.811, 6.047, 8.629], [7.326, 1.817, 5.664], [7.818, 7.946, 11.517], [4.054, 9.657, 12.111], [4.451, 0.67, 11.704], [4.73, 8.289, 11.53], [1.43, 6.865, 7.377], [7.101, 1.822, 12.7], [1.761, 5.754, 6.226], [8.724, 5.631, 13.344], [0.803, 3.913, 10.396], [8.563, 4.352, 5.393], [4.194, 6.894, 12.149], [5.712, 1.647, 7.777], [4.411, 9.744, 7.906], [5.797, 2.002, 6.206], [9.036, 8.899, 12.024], [2.737, 7.598, 8.007], [9.898, 2.016, 5.698], [8.175, 3.05, 22.847], [9.649, 10.049, 24.231], [4.278, 1.079, 20.572], [9.651, 3.05, 24.232], [1.812, 8.299, 23.128], [6.852, 8.166, 20.985], [0.445, 4.798, 24.599], [2.925, 6.549, 22.844], [6.008, 5.668, 16.206], [5.646, 6.551, 22.65], [8.504, 1.301, 24.66], [3.252, 4.8, 24.658], [8.173, 6.553, 22.848], [9.434, 1.27, 20.749], [5.312, 2.847, 20.446], [5.485, 9.925, 20.533], [0.444, 8.3, 24.602], [4.447, 7.952, 16.629], [5.644, 10.05, 22.651], [7.97, 1.312, 19.252], [4.29, 8.169, 20.818], [2.686, 8.327, 19.556], [0.398, 3.049, 22.644], [5.693, 1.299, 24.607], [2.927, 3.05, 22.843], [8.504, 8.302, 24.66], [4.398, 3.048, 24.234], [4.455, 4.792, 20.498], [7.062, 1.301, 23.135], [3.251, 1.3, 24.657], [10.449, 3.066, 15.984], [2.714, 6.589, 18.785], [7.063, 4.8, 23.134], [9.084, 9.946, 18.845], [5.523, 6.522, 20.59], [2.77, 0.97, 19.014], [0.396, 10.048, 22.645], [7.073, 5.284, 21.008], [0.396, 6.55, 22.645], [8.505, 4.802, 24.659], [5.394, 9.721, 17.167], [7.06, 8.301, 23.137], [1.814, 4.798, 23.128], [7.286, 8.674, 17.085], [7.183, 3.929, 15.889], [0.019, 9.98, 20.527], [6.711, 2.884, 19.129], [4.396, 10.049, 24.235], [1.583, 8.515, 21.108], [0.994, 2.779, 12.562], [9.617, 4.74, 20.724], [8.818, 6.518, 20.716], [1.813, 1.3, 23.128], [9.649, 6.55, 24.231], [5.451, 3.074, 15.958], [5.693, 4.799, 24.604], [5.574, 6.58, 18.577], [4.396, 6.548, 24.234], [5.648, 3.049, 22.65], [3.623, 2.734, 16.627], [9.565, 8.329, 20.967], [3.782, 2.91, 18.941], [3.251, 8.3, 24.656], [4.051, 9.671, 18.878], [0.444, 1.3, 24.599], [6.784, 1.164, 21.029], [7.68, 4.923, 14.314], [1.554, 1.375, 20.698], [0.152, 3.11, 20.469], [2.924, 10.05, 22.844], [8.173, 10.051, 22.847], [5.692, 8.3, 24.609], [2.768, 4.685, 19.231], [3.231, 4.486, 12.644], [3.68, 4.827, 17.213], [1.777, 4.37, 20.949], [4.22, 0.858, 17.07], [1.42, 9.85, 18.936], [7.696, 0.809, 15.459], [1.61, 6.598, 12.357], [1.954, 6.306, 15.084], [1.023, 7.022, 14.007], [9.06, 10.421, 15.122], [2.586, 2.926, 13.077], [10.034, 8.373, 16.812], [7.818, 1.643, 16.915], [8.649, 7.001, 18.782], [9.858, 6.407, 14.167], [6.451, 10.397, 18.81], [1.938, 1.966, 17.557], [9.654, 2.434, 18.659], [4.776, 6.298, 17.114], [8.611, 4.489, 17.22], [0.873, 4.288, 18.527], [0.549, 9.972, 15.84], [6.275, 10.39, 15.425], [8.74, 8.472, 17.883], [9.389, 2.453, 10.702], [10.101, 3.64, 17.436]]}, "structure_after_r2SCAN": {"cell_angstrom": [10.5, 10.5, 30.0], "elements": "O O O Si O Si Si Si Si O O O Si O O Si O O Si O Si O O Si O Si O Si O Si O O O O O Si O O Si O Si O O O O O O Si O O O O O O O Si O Si Si Si Si O Si O O O O O Si O O O O Hf O Hf Hf O O O O O O O O O Hf Hf O O O Hf O Hf O O O O Hf O Hf O O O Hf O Hf Hf O O O O Hf Hf Hf O Hf Hf O Hf O O O Hf Hf Hf O O O Hf O Hf O O O O O O O O Hf O O O Sn O O O O O V O O V O V O O O O O O O V O O Sn O V O V", "tags": "101001111001011111000011000010001111110101010010000100011110101101010100221221221222211121211122222122112111212212211112111122121221112121111222111111111111111111111111111", "positions_angstrom": [[2.681, 5.444, 10.373], [8.64, 5.703, 7.62], [2.215, 9.784, 9.249], [5.654, 4.928, 6.81], [6.681, 10.021, 8.92], [5.352, 0.33, 8.64], [8.51, 3.644, 11.255], [2.907, 5.848, 11.912], [1.551, 4.774, 9.356], [6.353, 4.644, 8.257], [8.553, 8.902, 7.502], [7.133, 3.08, 11.948], [1.719, 0.686, 8.601], [8.124, 0.612, 12.33], [7.857, 6.529, 12.29], [9.297, 10.369, 11.453], [4.713, 0.773, 10.086], [0.199, 0.606, 11.661], [2.967, 1.622, 6.032], [2.766, 3.223, 5.721], [8.082, 9.222, 8.999], [2.188, 3.916, 8.09], [7.898, 7.856, 9.879], [0.412, 2.216, 10.909], [8.873, 7.211, 5.473], [7.969, 4.474, 8.467], [9.904, 9.843, 5.461], [2.728, 4.519, 6.674], [9.316, 4.427, 12.412], [0.227, 0.651, 6.002], [0.451, 7.987, 6.842], [4.494, 1.259, 5.538], [7.262, 1.959, 14.402], [9.055, 10.205, 9.847], [8.208, 4.608, 10.026], [3.415, 8.804, 8.764], [1.47, 1.66, 9.819], [6.27, 8.464, 11.802], [8.563, 2.838, 6.079], [3.252, 1.671, 12.109], [8.208, 5.837, 6.049], [5.608, 1.061, 12.606], [2.876, 1.287, 7.626], [2.511, 2.498, 14.713], [8.455, 3.114, 7.693], [5.592, 3.574, 5.945], [1.019, 8.686, 14.692], [9.53, 8.482, 6.288], [0.432, 0.506, 7.617], [6.58, 5.996, 6.002], [1.726, 0.815, 5.34], [4.316, 8.18, 9.953], [4.114, 5.325, 6.936], [0.811, 6.047, 8.629], [7.326, 1.817, 5.664], [7.783, 7.917, 11.503], [3.976, 9.597, 12.073], [4.402, 0.6, 11.656], [4.697, 8.237, 11.511], [1.43, 6.865, 7.377], [7.06, 1.694, 12.76], [1.761, 5.754, 6.226], [8.651, 5.586, 13.315], [0.624, 3.855, 10.268], [8.563, 4.352, 5.393], [4.161, 6.848, 12.162], [5.712, 1.647, 7.777], [4.42, 9.725, 7.888], [5.797, 2.002, 6.206], [9.026, 8.843, 12.027], [2.737, 7.598, 8.007], [9.898, 2.016, 5.698], [7.464, 2.368, 22.75], [8.938, 9.367, 24.134], [3.527, 0.374, 20.358], [8.94, 2.367, 24.134], [1.101, 7.617, 23.031], [6.124, 7.508, 20.873], [-0.266, 4.115, 24.502], [2.214, 5.867, 22.747], [5.488, 5.285, 15.968], [4.935, 5.869, 22.553], [7.793, 0.618, 24.563], [2.542, 4.117, 24.561], [7.462, 5.87, 22.75], [8.718, 0.582, 20.718], [4.559, 2.111, 20.392], [4.772, 9.189, 20.44], [-0.267, 7.618, 24.505], [3.874, 7.445, 16.486], [4.934, 9.367, 22.553], [7.244, 0.653, 19.236], [3.577, 7.459, 20.652], [1.981, 7.614, 19.421], [-0.313, 2.366, 22.546], [4.982, 0.617, 24.51], [2.216, 2.367, 22.746], [7.793, 7.619, 24.563], [3.688, 2.366, 24.137], [3.782, 4.073, 20.267], [6.351, 0.618, 23.038], [2.541, 0.618, 24.56], [9.618, 2.353, 15.907], [1.836, 5.9, 18.635], [6.353, 4.118, 23.036], [8.394, 9.297, 18.782], [4.848, 5.828, 20.49], [2.097, 0.195, 18.778], [-0.315, 9.366, 22.547], [6.414, 4.636, 20.89], [-0.315, 5.868, 22.548], [7.794, 4.12, 24.562], [4.845, 9.169, 17.013], [6.349, 7.619, 23.04], [1.103, 4.116, 23.031], [6.725, 8.07, 16.948], [6.816, 3.742, 15.661], [-0.664, 9.294, 20.456], [5.912, 2.191, 19.06], [3.685, 9.367, 24.137], [0.904, 7.87, 20.98], [0.936, 2.798, 12.46], [8.997, 4.09, 20.488], [8.173, 5.836, 20.657], [1.102, 0.618, 23.03], [8.938, 5.868, 24.134], [5.172, 2.625, 15.915], [4.982, 4.117, 24.507], [4.932, 6.028, 18.463], [3.686, 5.866, 24.137], [4.937, 2.366, 22.552], [3.425, 2.272, 16.491], [8.844, 7.678, 20.923], [2.824, 2.179, 18.614], [2.54, 7.617, 24.559], [3.339, 8.994, 18.674], [-0.267, 0.618, 24.502], [6.018, 0.497, 20.945], [7.644, 4.894, 14.348], [0.838, 0.668, 20.437], [-0.524, 2.391, 20.426], [2.213, 9.368, 22.747], [7.462, 9.368, 22.75], [4.981, 7.617, 24.512], [2.067, 4.036, 19.109], [3.155, 4.449, 12.771], [3.25, 4.298, 17.151], [1.107, 3.656, 20.816], [3.688, 0.332, 16.963], [0.696, 9.116, 18.772], [7.246, 0.416, 15.494], [1.626, 6.633, 12.578], [1.732, 6.097, 15.248], [0.961, 6.985, 14.175], [8.769, 10.094, 15.374], [2.479, 2.862, 13.068], [9.583, 7.841, 16.814], [7.175, 0.915, 17.053], [8.021, 6.426, 18.698], [9.805, 6.4, 14.107], [5.777, 9.686, 18.755], [0.989, 0.526, 16.98], [8.931, 1.795, 18.631], [4.237, 5.797, 16.943], [8.013, 3.979, 17.202], [0.297, 3.5, 18.262], [-0.014, 9.522, 16.19], [5.872, 9.944, 15.316], [8.144, 7.857, 17.797], [9.284, 2.351, 10.726], [9.416, 2.95, 17.386]]}, "run_times": ["melt and quench of 2 cells with the learned potential PET-MAD, 64 runs (171 atoms): 2,137 to 6,844 s each on 4 vCPUs (AMD EPYC, Intel Xeon).", "r²SCAN relaxation, 128 runs (171 atoms): 112 to 1,856 s each on 16 vCPUs (AMD EPYC, Intel Xeon).", "HSE06 single point, 4 runs (171 atoms): 634 to 1,281 s each on 16 vCPUs (AMD EPYC, Intel Xeon)."]}